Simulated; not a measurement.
{"formula": "V2Si2O7", "space_group": "Fd-3m", "property": "electric field gradients and quadrupole couplings", "method": {"name": "r²SCAN+U (U = 1 eV on V)", "program": "dft", "known_error": "In our tests on 74 crystals, none a known magnet or with a U, 83 quadrupole couplings lay typically 10% from the measured ones, but small ones can be far off, and in four salts with nearly degenerate d orbitals Fe's Mössbauer splittings were mostly 1.6 to 3 times too large."}, "notes": ["The gradients are for atoms at rest. Vzz is the tensor's principal value of largest size. A coupling is the size of eQVzz/h, for the isotope's tabulated quadrupole moment Q (Stone, IAEA, INDC(NDS)-0833, 2021). A site's number counts its element's sites in the structure's order.", "The gradients are those of the magnetic state, whose order, uneven filling of the orbitals or slight distortion can give a site a gradient or an asymmetry that the structure's symmetry forbids. Where it makes a site's atoms differ, the largest is given. An NQR line leaves out the hyperfine field of that order, which would split it.", "The remaining notes are on the crystal's structure and ground state.", "In our tests on oxides, the gap in r²SCAN with a U missed measured ones by 0.5 eV on average, and was about as often too wide as too narrow.", "r²SCAN+U can choose the wrong magnetic order, or give one to a crystal that really has none."], "caution": "The crystal's structure or ground state is in some doubt; see the notes after the results.", "structure": {"origin_choice": 2, "cell": {"a": 9.124}, "sites": [["V", "16c", 0, 0, 0], ["Si", "16d", 0.5, 0.5, 0.5], ["O", "8a", 0.125, 0.125, 0.125], ["O", "48f", 0.4226, 0.125, 0.125]], "relaxed_in": "r²SCAN+U (U = 1 eV on V)", "starting_structure": "a calculated one from the Alexandria database"}, "values": {"sites": {"V": {"Vzz_1e21_V_per_m2": -11.8, "asymmetry": 0.0, "Vzz_axis": "along ⟨111⟩ (towards a neighbouring O)", "isotope": "51V", "quadrupole_coupling_size_MHz": 14.8, "highest_NQR_line_MHz": 3.17}, "Si": {"Vzz_1e21_V_per_m2": 0.72, "asymmetry": 0.0}, "O1": {"Vzz_1e21_V_per_m2": 0.0}, "O2": {"Vzz_1e21_V_per_m2": -4.64, "asymmetry": 0.29, "isotope": "17O", "quadrupole_coupling_size_MHz": 2.87, "highest_NQR_line_MHz": 0.848}}}, "ground_state": {"method": "r²SCAN+U", "program": "dft", "energy_above_hull_meV_per_atom": 75, "magnetic_order": "ferromagnetic"}, "notes_on_the_results": {"notes": ["Among the atoms of V, Vzz lies along 4 different directions.", "By Löwdin's projections, V's d orbitals hold 3.23 electrons, and dxy + dx²−y² − (dxz + dyz)/2 − dz² is −0.32, with z along the axis of Vzz. These counts move charge from anions to cations, so they compare only between sites with like neighbours, and to about 0.03 electron. A positive imbalance makes Vzz more positive, but uneven p orbitals, which aren't counted, often outweigh it.", "The remaining notes are on the crystal's structure and ground state.", "Another structure of this formula, one from the Materials Project in space group P-1, lies 30 meV per atom below the crystal.", "The electrons with a U may settle in several states, and this is the lowest that a search found in this cell."]}, "run_times": {"this_property": ["r²SCAN+U single point with electric field gradients (22 atoms, 6×6×6 k-mesh, spin-polarised): 27 s on 4 vCPUs (AMD EPYC).", "r²SCAN+U single point (22 atoms, 6×6×6 k-mesh, spin-polarised): 31 s on 4 vCPUs (AMD EPYC).", "Together these used 3.9 vCPU-minutes."]}}